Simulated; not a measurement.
{"formula": "C", "space_group": "P6_3/mmc", "property": "relaxed structure and ground state", "method": {"name": "rev-vdW-DF2", "program": "VASP 6.6.1", "in_general": "The crystal is relaxed with density functional theory in VASP, a plane-wave PAW code, using rev-vdW-DF2, a nonlocal van der Waals functional, with spin. DFT starts from a learned potential's guess (PET-MAD or PET-OMat) where that lies near the starting structure, and from the starting structure too where the guess goes far. A few collinear magnetic orders are tried wherever a moment survives, and the relaxation keeps the starting symmetry unless such an order lowers it. All this is at 0 K, for perfectly ordered crystals, without zero-point energy, spin–orbit coupling or a Hubbard U. VASP gives the energies, forces and stresses, and our own optimiser moves the atoms and the cell, with the stress corrected for the finite cutoff."}, "values": {"volume_Å3_per_atom": 8.76, "density_g_per_cm3": 2.28, "formation_energy_eV_per_atom": 0.0, "band_gap_eV": 0.0, "magnetic_order": "none"}, "structure": {"cell": {"a": 2.465, "c": 6.654}, "sites": [["C", "2b", 0, 0, 0.25], ["C", "2c", "1/3", "2/3", 0.25]], "relaxed_in": "rev-vdW-DF2", "starting_structure": "a measured one from the Crystallography Open Database", "before_relaxation": {"space_group": "P6_3/mmc", "cell": {"a": 2.464, "c": 6.711}, "sites": [["C", "2b", 0, 0, 0.25], ["C", "2c", "1/3", "2/3", 0.25]]}}, "measured": ["Measured at an unlisted temperature: a = 2.464 Å and c = 6.711 Å (Trucano and Chen, Nature, 1975; COD 9011577). The relaxed volume is 0.8% smaller."], "notes_on_the_results": {"notes": ["Relaxed C: space group P6_3/mmc, 4 atoms in the primitive cell, 8.76 Å³ per atom, 2.28 g/cm³", "Neighbours: C1 has 3 C at 1.42 Å. C2 has 3 C at 1.42 Å.", "The strongest bonds, judged by their lengths, form layers, and the shortest contact between those is C–C at 3.33 Å.", "DFT ends in this structure both from the starting structure and from a learned potential's guess.", "Formation energy: 0.000 eV per atom, from graphite (space group P6_3/mmc).", "Magnetism: no moments survive from a start with parallel spins.", "Band gap (rev-vdW-DF2): none, as the valence and conduction bands overlap, by at least 0.03 eV. The density of states at the Fermi level, averaged over about 0.1 eV, is under 0.02 per eV per atom."]}, "run_times": {"this_calculation": ["VASP, rev-vdW-DF2 single point, 2 runs (4 atoms, 192 k-points, spin-polarised, light settings): 9 to 10 s each on 16 vCPUs.", "The learned potential PET-OMat, finite-difference Hessian to precondition DFT's relaxation, 5 runs (4 atoms): 9 to 12 s each on 4 vCPUs (AMD EPYC), summing to 50 s.", "VASP, rev-vdW-DF2 relaxation, 5 runs (4 atoms): from 19 s (147 k-points, 3 steps) to 72 s (3,872 k-points, 3 steps) on 16 vCPUs, summing to 3.0 min.", "VASP, rev-vdW-DF2 single point with band energies (4 atoms, 845 k-points, bands at 1,041 k-points): 47 s on 16 vCPUs (AMD EPYC).", "Together these used 69 vCPU-minutes."]}}